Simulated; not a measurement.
{"material": "amorphous Sn₅₈Zn₂₃In₁₉ oxide", "nominal_atomic_percent": {"In": 7.1, "O": 62.62, "Sn": 21.68, "Zn": 8.6}, "how_its_cells_were_made": "The learned potential PET-MAD-S 1.6 cooled 6 melts of about 100 atoms (starting temperature 3500 to 3800 K) at 76 to 690 K/ps, with its pressure corrected to DFT's, to 45% of their starting temperature, and then to 300 K in a few ps. VASP, in r²SCAN+rVV10 without spin, then relaxed each glass's atoms and volume at 0 K. Springs kept the hot anions from pairing. So fast a quench leaves more disorder than a real glass has, and the composition may really crystallise or unmix.", "cell": "Number 6 of 6. One cell's values scatter about the glass's.", "atoms_in_the_cell": {"In": 6, "O": 62, "Sn": 22, "Zn": 9}, "structure": {"method": "A learned potential's quench, last relaxed in r²SCAN+rVV10 by our DFT code.", "cubic_cell_side_angstrom": 10.834, "positions_angstrom": {"In": [[9.09, 6.04, 0.49], [4.87, 7.03, 0.05], [6.56, 9.83, 5.32], [1.83, 8.16, 5.97], [6.88, 5.09, 8.04], [3.93, 0.65, 6.06]], "O": [[7.49, 3.27, 5.02], [3.87, 2.68, 1.92], [5.77, 9.1, 7.45], [10.4, 7.21, 6.46], [2.92, 9.87, 7.08], [1.09, 4.87, 1.51], [2.06, 1.31, 5.18], [4.64, 10.11, 10.5], [3.85, 7.16, 3.65], [9.76, 3.86, 3.35], [5.12, 5.13, 6.58], [4.75, 10.14, 4.46], [3.19, 10.74, 1.94], [3.97, 5.63, 1.25], [2.97, 4.44, 9.12], [6.71, 7.96, 10.2], [2.79, 4.59, 3.85], [5.81, 5.0, 3.92], [3.81, 7.35, 6.37], [2.87, 2.37, 7.27], [10.38, 7.53, 0.93], [4.45, 2.23, 4.76], [9.44, 8.96, 8.85], [8.78, 1.05, 7.39], [7.95, 5.2, 9.82], [5.36, 2.4, 10.39], [7.98, 0.13, 4.14], [0.65, 4.21, 6.1], [2.55, 8.06, 1.66], [7.63, 6.89, 7.31], [5.26, 5.8, 9.17], [0.06, 9.98, 2.64], [1.13, 1.84, 2.93], [0.53, 10.35, 10.63], [2.21, 9.4, 4.25], [9.19, 1.5, 1.67], [0.18, 9.63, 5.76], [8.29, 9.29, 6.52], [9.02, 4.38, 7.51], [10.79, 5.29, 9.5], [3.6, 7.83, 9.34], [4.79, 0.77, 8.15], [0.82, 2.67, 0.16], [6.51, 0.93, 6.23], [2.93, 1.39, 9.99], [7.78, 6.11, 2.11], [10.37, 1.46, 5.33], [7.23, 10.45, 9.38], [0.14, 2.72, 8.55], [6.29, 0.71, 1.31], [8.3, 9.39, 1.2], [6.6, 7.73, 4.77], [5.99, 3.09, 7.84], [8.07, 2.19, 9.7], [8.94, 8.35, 3.79], [5.58, 8.54, 1.83], [8.84, 5.64, 4.87], [1.74, 6.54, 7.53], [0.91, 6.72, 3.85], [6.8, 3.5, 2.08], [9.27, 3.86, 0.62], [0.75, 0.42, 7.86]], "Sn": [[10.8, 5.56, 7.48], [4.18, 9.61, 8.57], [5.04, 6.47, 5.06], [2.86, 2.64, 3.64], [8.34, 1.57, 5.42], [3.64, 6.15, 8.04], [9.38, 3.75, 9.39], [2.38, 6.12, 2.52], [6.83, 1.24, 8.25], [4.26, 1.11, 0.73], [7.82, 4.61, 3.49], [4.09, 2.74, 8.82], [7.55, 2.26, 0.8], [0.93, 2.29, 6.7], [6.53, 9.74, 0.39], [0.8, 0.05, 4.24], [8.62, 7.45, 5.55], [0.97, 1.19, 9.72], [3.83, 9.09, 3.0], [9.96, 10.19, 7.34], [7.44, 8.56, 8.39], [10.68, 3.0, 1.85]], "Zn": [[7.36, 7.9, 2.7], [10.78, 5.13, 4.45], [5.61, 3.45, 5.6], [9.85, 9.11, 10.78], [1.57, 9.68, 1.25], [1.58, 4.52, 10.5], [8.99, 10.58, 2.56], [10.57, 7.93, 2.85], [5.02, 4.29, 2.14]]}}, "density": {"method": "The volume that VASP's r²SCAN+rVV10 gave after the learned potential's quench.", "known_error": "It was 4% from the measured density (root mean square) in 45 oxide glasses and dense films.", "g_per_cm3": 6.37}, "thermal_conductivity": {"method": "Calculated by the harmonic theory of Allen and Feldman, in r²SCAN+rVV10 without spin, by our plane-wave PAW DFT code. That relaxed the cell's atoms again at its volume, to 0.003 eV/Å, and found its force constants by perturbation theory, at 500 eV and Γ. They were interpolated to 4×4×4 wavevectors, with the long-ranged forces of the Born charges. A mode's diffusivity sums its couplings to the others by the heat flux, and we gave that sum's delta function a Gaussian's standard deviation of 1 meV, which is four spacings of the lower half of the modes. The modes have Bose–Einstein statistics, and the structure is frozen at every temperature. Anharmonicity, the long free paths of sound waves, any electrons' heat and a film's interfaces are left out.", "known_error": "It usually reads low, and it failed its check on films. For about 55 bulk oxide glasses at room temperature, it gave a median 0.8 of the measured value, and 0.65 to 1.1 for eight in ten. About a quarter of those were measured as diffusivities, which we multiplied by our own heat capacities. For 19 oxide and nitride films the median was 0.8 too, but that range was 0.5 to 1.6, and it predicted the changes between one laboratory's films no better than assuming none. In–Zn and In–Ga–Zn oxides read 0.45 to 0.75, and no oxide of Hf or Zr could be checked. Other temperatures are nearly unchecked, and the cold values can be much lower still, as Si₃N₄'s was at 100 K.", "at_300_k_w_per_m_k": 0.758, "along_x_y_and_z_at_300_k_w_per_m_k": [0.758, 0.763, 0.755], "by_temperature_w_per_m_k": {"100 K": 0.421, "150 K": 0.554, "200 K": 0.647, "250 K": 0.712, "300 K": 0.758, "400 K": 0.815, "500 K": 0.847, "600 K": 0.865}}, "dielectric_response": {"method": "Perturbation theory in r²SCAN+rVV10 by our DFT code, on a shifted 2×2×2 mesh, with the ions' part from the harmonic modes at Γ. One soft mode can dominate that part in a cell.", "known_error": "These weren't themselves checked against measurements. In 356 oxide cells both constants were a median 2% above those of a method in VASP, whose static constant erred by about 25% against measured oxides. That one was 1.6 to 1.8 times too high for five of nine films with much La or Zr, and only 0.4 to 0.6 of the four highest measured constants, those of Nb₂O₅, SrTa₂O₆, LaLuO₃ and a bismuth borate.", "electronic_dielectric_constant": 4.28, "static_dielectric_constant": 14.6, "mean_born_charges_e": {"In": 3.38, "O": -2.07, "Sn": 4.0, "Zn": 2.23}}, "notes_on_the_results": {"remarks": ["2 of the 6 melts showed Bragg peaks at first, and ended amorphous only when cooled again, faster."]}, "run_times": ["r²SCAN+rVV10 relaxation, perturbation theory with a field and Allen–Feldman sums in our DFT code (99 atoms): 743 s on 16 vCPUs (AMD EPYC)."]}